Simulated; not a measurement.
{"formula": "YNi4Sn", "space_group": "Cmmm", "property": "optical response and colour of a metal", "method": {"name": "r²SCAN", "program": "our DFT code", "known_error": "In our tests on 21 metals, its reflectance near 633 nm missed the measured one by 4 percentage points in the median, but by 19 to 28 in copper, TiN and AuAl₂, and in an earlier test by 38 in VN."}, "notes": ["The spectrum is that of independent particles, without local fields or spin–orbit coupling. The free electrons' damping isn't calculated, but taken as 0.1 eV. The transitions between bands are smeared by 0.1 eV, and their lifetimes, which would smooth peaks and dips, are left out.", "A reflectance is a flat surface's at normal incidence, and the colour is that of its mirror reflection in daylight. They and ε are means over polarisations. The film is free-standing and has that mean ε, and the sunlight is AM1.5G. The sphere is far smaller than the wavelength, and a value for a range is a mean over photon energy.", "The lowest plasmon is taken as the first energy at which ε₁ rises through zero with an ε₂ under 2, or under 5 if that zero is sharp. The strongest peak of energy loss can lie far higher. Over 8 eV ε₁ often grazes zero, so the plasmon can be many eV wide, and another zero could have counted. Its energy hasn't been tested against measurement."], "values": {"unscreened_plasma_energy_of_free_electrons_eV": 4.39, "least_unscreened_plasma_energy_over_polarisations_eV": 4.05, "polarisation_of_plasmon_and_onset": "along b", "lowest_plasmon_eV": 14.76, "interband_onset_eV": null, "reflectance_percent": {"450 nm": 51, "550 nm": 59, "633 nm": 63, "650 nm": 64}, "permittivity_at_633_nm": {"ε1": -8.9, "ε2": 16}, "interband_ε2": {"0.5 eV": 100, "0.75 eV": 49, "1 eV": 38, "1.25 eV": 30, "1.5 eV": 23, "2 eV": 15, "3 eV": 8.0, "5 eV": 6.6}, "plasmonic_quality_−ε1/ε2_at_633_nm": 0.55, "colour_CIELAB": {"L*": 82, "a*": 0, "b*": 8, "C*": 8}, "sunlight_absorbed_by_an_opaque_piece_percent": 35, "daylight_through_a_10_nm_film_percent": 30, "width_of_hyperbolic_range_eV": 0.0, "absorption_of_a_small_sphere_in_water_um2_per_um3": {"400 to 700 nm": 24, "700 to 1350 nm": 4.7}, "mean_interband_ε2_from_800_to_2500_nm": 42}, "structure": {"cell": {"a": 5.008, "b": 8.818, "c": 4.074}, "sites": [["Y", "2a", 0, 0, 0], ["Ni", "4f", 0.25, 0.25, 0.5], ["Ni", "4i", 0, 0.3145, 0], ["Sn", "2c", 0.5, 0, 0.5]], "relaxed_in": "r²SCAN", "starting_structure": "a guess, made by putting other elements into another crystal's structure, and relaxing or resizing it with learned potentials"}, "ground_state": {"method": "r²SCAN", "program": "our DFT code", "energy_above_hull_meV_per_atom": 19, "magnetic_order": "none"}, "repeats": [{"of": "a metal's optical spectrum", "report": ["Where the record gives no value, any figure that this repeat has for it isn't a value either.", "Optical spectrum by independent particles, in VASP with r²SCAN, on the structure that r²SCAN relaxed in our DFT code, without local fields or spin–orbit coupling. It takes from our DFT code what the highest bands add to ε₁. The free electrons' damping isn't calculated, but taken as 0.1 eV. VASP smears the transitions by 0.25 eV, against 0.1 in our DFT code, so more of the lowest ones' absorption can show at 0.5 eV.", "The free electrons' plasma energy is 4.28 eV (4.1 along a, 4.6 along b and 4.1 along c). The plasmon is given for light polarised along b, where the crystal conducts best. With the other transitions, the lowest plasmon lies at 14.78 eV, where that polarisation's ε₁ rises through zero and ε₂, with the free electrons' part, is 0.90.", "The transitions between bands give a mean ε₂ of 104 at 0.5 eV, 38 at 1 eV, 15 at 2 eV, 8.3 at 3 eV and 6.5 at 5 eV. For light polarised along b, their ε₂ is already over 1 at 0.3 eV, the lowest energy that is looked at, so no onset is given. A clear window, in which it stays under 1 just above the plasmon, is looked for only where the plasmon lies under 5 eV.", "At 633 nm (1.96 eV) the mean ε is −8.8 + 16i, so that −ε₁/ε₂ is 0.55, and a flat surface reflects 63%, as a mean over polarisations. By axis it reflects 64% along a, 66% along b and 60% along c, a contrast of 6 points.", "It reflects 50% at 450 nm, 59% at 550 nm and 64% at 650 nm. In daylight that is a lightness L* of 81, with a* = 0 (red is positive and green negative) and b* = 8 (yellow is positive and blue negative), for a chroma of 8.", "An opaque piece absorbs 35% of sunlight (AM1.5G), and a free film 10 nm thick, with its ε averaged over directions, would pass 31% of daylight.", "A sphere of it in water, far smaller than the wavelength, has a cross-section for absorption, in μm² for each μm³, of 24 from 400 to 700 nm and 4.8 from 700 to 1350 nm, as means over photon energy. It has no strong, clear peak between 0.5 and 5 eV, but rises to 69 by 5 eV. The sphere's plasmon needs ε₁ near −3.5 and a small ε₂.", "From 800 to 2500 nm the transitions between bands give a mean ε₂ of 45. Within that range their ε₂ is 104 at 0.5 eV, 57 at 0.75 eV, 38 at 1 eV, 29 at 1.25 eV and 23 at 1.5 eV.", "From 5.75 eV to 7.90 eV, ε₁ is negative for one polarisation and positive for another, and that is the widest of several such stretches. But to count as hyperbolic it has to be larger in size than ε₂ in both, and no such range is 0.05 eV wide. Within that stretch it comes nearest at 6.72 eV, where ε is −0.37 + 4.8i along a, −1.3 + 4.5i along b and 1.0 + 4.7i along c.", "These values are from the mean of the spectra on several k-meshes, whose plasma energies are 4.3, 4.3 and 4.3 eV."]}], "notes_on_the_results": {"notes": ["The free electrons' plasma energy is 4.39 eV (4.1 along a, 4.9 along b and 4.0 along c). The plasmon is given for light polarised along b, where the crystal conducts best. With the transitions between bands, the lowest plasmon lies at 14.76 eV, where that polarisation's ε₁ rises through zero and ε₂, with the free electrons' part, is 0.89.", "For light polarised along b, the ε₂ of the transitions between bands is already over 1 at 0.3 eV, the lowest energy that is looked at, so no onset is given. A clear window, in which it stays under 1 just above the plasmon, is looked for only where the plasmon lies under 5 eV.", "At 633 nm, depending on the polarisation, it reflects 64% along a, 65% along b and 60% along c, a contrast of 5 points.", "The absorption of a small sphere of it in water has no strong, clear peak between 0.5 and 5 eV, but rises to 69 μm² per μm³ by 5 eV. The sphere's plasmon needs ε₁ near −3.5 and a small ε₂.", "From 5.81 eV to 7.93 eV, ε₁ is negative for one polarisation and positive for another, and that is the widest of several such stretches. But to count as hyperbolic it has to be larger in size than ε₂ in both, and no such range is 0.05 eV wide. Within that stretch it comes nearest at 6.68 eV, where ε is −0.39 + 4.9i along a, −1.2 + 4.5i along b and 1.2 + 4.6i along c."]}, "run_times": {"this_property": ["Our DFT code, r²SCAN single point with independent-particle optics (6 atoms, 720 k-points, 360-point k-mesh for the optics, 104 bands, k·p interpolation between the k-points): 67 s on 4 vCPUs (AMD EPYC)."]}}